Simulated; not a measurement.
{"formula": "Cu2InAlS4", "space_group": "I-4", "property": "electric field gradients and quadrupole couplings", "method": {"name": "r²SCAN", "program": "dft", "known_error": "In our tests on 74 crystals, 83 quadrupole couplings of various elements lay typically 10% from the measured ones, and within 25% four times in five, though small ones can be far off."}, "notes": ["The gradients are for atoms at rest. Vzz is the tensor's principal value of largest size. A coupling is the size of eQVzz/h, for the isotope's tabulated quadrupole moment Q (Stone, IAEA, INDC(NDS)-0833, 2021). A site's number counts its element's sites in the structure's order.", "Spin–orbit coupling is left out, which can move the gradients at and beside In. In our tests it moved some heavy elements' by next to nothing, and Bi's in Bi₂Se₃ by over half.", "The remaining notes are on the crystal's structure and ground state.", "r²SCAN puts Cu's and Ag's filled d levels too high, so such a compound's gap is typically 0.6 to 1.1 eV too narrow, and can close."], "caution": "Some of these results are doubtful; see the notes after them.", "values": {"sites": {"Cu1": {"Vzz_1e21_V_per_m2": -0.53, "asymmetry": 0.0, "Vzz_axis": "along c", "isotope": "63Cu", "quadrupole_coupling_size_MHz": 2.83, "highest_NQR_line_MHz": 1.41}, "Cu2": {"Vzz_1e21_V_per_m2": 1.61, "asymmetry": 0.0, "Vzz_axis": "along c", "isotope": "63Cu", "quadrupole_coupling_size_MHz": 8.55, "highest_NQR_line_MHz": 4.28}, "In": {"Vzz_1e21_V_per_m2": -1.73, "asymmetry": 0.0, "isotope": "115In", "quadrupole_coupling_size_MHz": 32.3, "highest_NQR_line_MHz": 5.38}, "Al": {"Vzz_1e21_V_per_m2": 0.156, "asymmetry": 0.0, "isotope": "27Al", "quadrupole_coupling_size_MHz": 0.553, "highest_NQR_line_MHz": 0.166}, "S": {"Vzz_1e21_V_per_m2": 5.16, "asymmetry": 0.98, "isotope": "33S", "quadrupole_coupling_size_MHz": 8.66, "highest_NQR_line_MHz": 4.97}}}, "structure": {"cell": {"a": 5.406, "c": 10.805}, "sites": [["Cu", "2a", 0, 0, 0], ["Cu", "2c", 0, 0.5, 0.25], ["In", "2b", 0, 0, 0.5], ["Al", "2d", 0, 0.5, 0.75], ["S", "8g", 0.2319, 0.2399, 0.8674]], "relaxed_in": "r²SCAN", "starting_structure": "a calculated one from the Materials Project"}, "ground_state": {"method": "r²SCAN", "program": "dft", "energy_above_hull_meV_per_atom": 5, "magnetic_order": "none"}, "notes_on_the_results": {"notes": ["By Löwdin's projections, Cu1's d orbitals hold 9.82 electrons, and dxy + dx²−y² − (dxz + dyz)/2 − dz² is +0.02, with z along the axis of Vzz; Cu2's d orbitals hold 9.83 electrons, and dxy + dx²−y² − (dxz + dyz)/2 − dz² is 0.00, with z along the axis of Vzz. These counts move charge from anions to cations, so they compare only between sites with like neighbours, and to about 0.03 electron. A positive imbalance makes Vzz more positive, but uneven p orbitals, which aren't counted, often outweigh it.", "Where the asymmetry is near 1, Vzz's sign and axis say little."]}, "run_times": {"this_property": ["r²SCAN single point with electric field gradients (8 atoms, 245 k-points): 10 s on 4 vCPUs (AMD EPYC).", "r²SCAN single point (8 atoms, 245 k-points): 13 s on 4 vCPUs (AMD EPYC).", "Together these used 92 vCPU-seconds."]}}